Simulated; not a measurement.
{"formula": "KBrF4", "space_group": "I4/mcm", "property": "phonon spectrum", "method": {"name": "harmonic phonons by finite displacements in r²SCAN", "program": "The DFT code for the forces and phonopy 4.13 for the interpolation, with our own scripts for the force constants and sums", "known_error": "In our tests of r²SCAN on insulators without moments, the highest optical frequency at Γ, without any longitudinal shift, was typically 1.3% from the measured one (91 crystals) and the entropy at 298 K 1.2% (62), with nine in ten within about 6 and 4%, but one soft polar mode was 30% too low."}, "notes": ["The force constants are from frozen waves at 4 distinct wavevectors, on a superlattice that is at least 12 Å across.", "The LO–TO splitting is from Born charges and ε∞ found by perturbation theory with r²SCAN.", "The optical frequencies at Γ are without the shift of the longitudinal modes.", "The sums over the modes are given whether or not the crystal survives to each temperature, and leave out anharmonicity and thermal expansion.", "An instability between the calculated wavevectors could be missed, as could a weak one to a uniform strain.", "The Debye temperature is that of a Debye spectrum with the same mean frequency, and can lie far from the usual one, which rests on the sound waves.", "The dispersion's lines are in the reciprocal axes of the conventional cell, and run from Γ up to the wave that doubles the primitive cell. A point with * is interpolated, which is least sure for the lowest branches, and can make a real mode imaginary. At ζ = 0 the longitudinal modes have their shift for that direction.", "Wavevectors q are in the reciprocal axes of the conventional cell.", "The remaining notes are on the crystal's structure and ground state.", "The gap of a halide in r²SCAN is typically 25 to 35% too narrow, by our tests."], "caution": "The crystal's structure or ground state is in some doubt; see the notes after the results.", "structure": {"cell": {"a": 6.17, "c": 11.058}, "sites": [["K", "4a", 0, 0, 0.25], ["Br", "4d", 0, 0.5, 0], ["F", "16l", 0.1551, 0.6551, 0.1226]], "relaxed_in": "r²SCAN", "starting_structure": "a measured one from the Crystallography Open Database"}, "values": {"has_imaginary_modes": false, "highest_frequency_cm-1": 581, "optical_frequencies_at_gamma_cm-1": [75, 75, 75, 77, 77, 78, 117, 118, 118, 130, 140, 140, 147, 147, 154, 179, 179, 180, 181, 206, 223, 226, 234, 320, 320, 426, 426, 432, 444, 444, 459, 513, 514], "highest_longitudinal_frequency_at_gamma_cm-1": 581, "frequencies_at_zone_boundary_cm-1": {"q = (1/2, 1/2, 0)": [45, 52, 53, 58, 65, 67, 69, 77, 96, 97, 101, 121, 133, 136, 145, 146, 161, 165, 179, 180, 184, 184, 211, 221, 226, 236, 320, 320, 420, 435, 435, 450, 479, 499, 513, 514], "q = (1/2, 0, 1/2)": [46, 46, 58, 58, 76, 76, 81, 81, 99, 99, 107, 107, 124, 124, 147, 147, 161, 161, 180, 180, 184, 184, 217, 217, 228, 228, 324, 324, 422, 422, 448, 448, 500, 500, 516, 516], "q = (0, 0, 1)": [54, 54, 60, 60, 76, 77, 78, 78, 83, 83, 101, 114, 139, 139, 147, 149, 164, 164, 178, 183, 183, 188, 208, 221, 233, 234, 319, 319, 420, 420, 422, 466, 466, 513, 514, 580]}, "dispersion_cm-1": {"(ζ, 0, 0)": {"ζ = 0": [0, 0, 0, 75, 75, 75, 77, 78, 84, 117, 118, 118, 130, 140, 147, 147, 154, 156, 179, 180, 181, 181, 206, 223, 226, 234, 320, 333, 426, 426, 432, 444, 459, 513, 514, 528], "ζ = 1/2*": [38, 52, 53, 65, 67, 78, 81, 86, 87, 97, 97, 116, 120, 140, 141, 147, 157, 166, 182, 183, 183, 185, 214, 220, 224, 233, 323, 326, 417, 420, 447, 462, 493, 499, 510, 517], "ζ = 1": [54, 54, 60, 60, 76, 77, 78, 78, 83, 83, 101, 114, 139, 139, 147, 149, 164, 164, 178, 183, 183, 188, 208, 221, 233, 234, 319, 319, 420, 420, 422, 466, 466, 513, 514, 580]}, "(ζ, ζ, 0)": {"ζ = 0": [0, 0, 0, 75, 75, 75, 77, 78, 84, 117, 118, 118, 130, 140, 147, 147, 154, 156, 179, 180, 181, 181, 206, 223, 226, 234, 320, 333, 426, 426, 432, 444, 459, 513, 514, 528], "ζ = 1/4*": [21, 37, 53, 61, 68, 76, 78, 78, 82, 107, 110, 114, 135, 137, 146, 148, 156, 161, 179, 181, 182, 183, 210, 224, 224, 233, 321, 327, 417, 431, 446, 447, 464, 509, 515, 519], "ζ = 1/2": [45, 52, 53, 58, 65, 67, 69, 77, 96, 97, 101, 121, 133, 136, 145, 146, 161, 165, 179, 180, 184, 184, 211, 221, 226, 236, 320, 320, 420, 435, 435, 450, 479, 499, 513, 514]}, "(0, 0, ζ)": {"ζ = 0": [0, 0, 0, 75, 75, 75, 77, 77, 78, 117, 118, 118, 140, 140, 147, 147, 154, 168, 179, 179, 180, 181, 206, 223, 226, 234, 320, 320, 426, 426, 432, 444, 444, 513, 514, 581], "ζ = 1/2*": [31, 31, 53, 75, 75, 75, 77, 77, 90, 99, 99, 116, 142, 142, 152, 155, 155, 157, 178, 182, 182, 182, 207, 223, 229, 234, 320, 320, 420, 420, 426, 458, 458, 515, 515, 580], "ζ = 1": [54, 54, 60, 60, 76, 77, 78, 78, 83, 83, 101, 114, 139, 139, 147, 149, 164, 164, 178, 183, 183, 188, 208, 221, 233, 234, 319, 319, 420, 420, 422, 466, 466, 513, 514, 580]}}, "density_of_states": {"bin_width_cm-1": 40, "percent_of_modes": [2, 17, 13, 15, 14, 11, 0, 0, 5, 0, 7, 6, 8, 1, 0]}, "mean_frequency_cm-1": 217, "mean_frequency_by_element_cm-1": {"K": 125, "Br": 217, "F": 240}, "debye_temperature_of_the_mean_frequency_K": 417, "widest_gap_cm-1": 84, "branch_groups": [{"branches": 18, "range_cm-1": [0, 168], "kinetic_energy_percent": {"F": 50, "K": 32, "Br": 18}}, {"branches": 4, "range_cm-1": [178, 188], "kinetic_energy_percent": {"F": 89}}, {"branches": 4, "range_cm-1": [206, 236], "kinetic_energy_percent": {"F": 97}}, {"branches": 2, "range_cm-1": [319, 333], "kinetic_energy_percent": {"F": 58, "Br": 42}}, {"branches": 8, "range_cm-1": [417, 581], "kinetic_energy_percent": {"F": 80, "Br": 20}}], "zero_point_energy_meV_per_atom": 40.4, "vibrational_free_energy_meV_per_atom": {"50 K": 40, "100 K": 36, "200 K": 17, "298 K": -11, "600 K": -139, "1000 K": -366}, "vibrational_entropy_J_per_K_mol_atoms": {"50 K": 4.3, "100 K": 11.6, "200 K": 23.4, "298 K": 31.8, "600 K": 48.1, "1000 K": 60.6}, "isochoric_heat_capacity_J_per_K_mol_atoms": {"50 K": 7.4, "100 K": 13.9, "200 K": 19.8, "298 K": 22.1, "600 K": 24.1, "1000 K": 24.6}, "isochoric_specific_heat_at_298_K_J_per_g_K": 0.681, "mean_on_site_force_constant_N_per_m": {"K": 41, "Br": 367, "F": 91}, "rms_displacement_along_one_axis_at_298_K_Å": {"K": 0.157, "Br": 0.136, "F": 0.181}, "rms_displacement_along_one_axis_at_0_K_Å": {"K": 0.064, "Br": 0.047, "F": 0.078}, "rms_displacement_by_axis_at_298_K_Å": {"K": {"c": 0.156, "perpendicular to c": 0.158}, "Br": {"c": 0.135, "perpendicular to c": 0.137}, "F": {"c": 0.173, "perpendicular to c": 0.185}}}, "measured": ["Measured: highest zone-centre phonon 530 cm⁻¹ (Raman spectroscopy)."], "ground_state": {"method": "r²SCAN", "program": "dft", "energy_above_hull_meV_per_atom": 0, "magnetic_order": "none"}, "notes_on_the_results": {"notes": ["The zone's boundary is listed only where a wave doubles the cell. The softest mode there has 51% of its kinetic energy on F and 49% on K, and moves the atoms mostly perpendicular to c.", "The remaining notes are on the crystal's structure and ground state.", "Learned potentials relaxed some other structures of this formula and put them higher, and DFT didn't calculate them, so one may still be lower."]}, "run_times": {"this_property": ["r²SCAN single point, 9 runs (12 atoms, 4×4×4 k-mesh): 8 to 16 s each on 4 vCPUs (AMD EPYC), summing to 2.2 min.", "r²SCAN single point, 19 runs (24 atoms, 32 k-points): 8 to 10 s each on 16 vCPUs (AMD EPYC), summing to 2.9 min.", "r²SCAN DFPT permittivity and Born charges with their ground state (12 atoms, 75 k-points, further k-points of its own for the field's response): 8 s on 16 vCPUs (AMD EPYC).", "phonopy, phonon spectrum and thermal properties from given force constants (12 atoms): 5 s on 4 vCPUs (Intel Xeon).", "phonopy, phonon density of states from given force constants (12 atoms): 3 s on 4 vCPUs (Intel Xeon).", "phonopy, phonon dispersion from given force constants (12 atoms): 2 s on 4 vCPUs (Intel Xeon).", "Together these used 59 vCPU-minutes."]}}